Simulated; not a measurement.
{"film": "amorphous Ga₂O₃", "defect": "an oxygen vacancy", "method": "Plane-wave PAW DFT in VASP 6.6.1, with the potentials In_d, Ga_d_GW, Zn, O and H, at 450 eV, in a periodic amorphous cell of about 72 metal atoms, made self-consistent at the one k-point (¼, ¼, ¼). Each run begins with a rough one in PBEsol, which in a charged cell gives a BRMIX warning, as it starts from neutral atoms. Every run is a single point at a structure that r²SCAN relaxed in our DFT code, in a cell that a learned potential had quenched. A defect's structure is a minimum from a search about one site. It needn't be the lowest there, nor its charge the stable one. The cell has one defect for about 100 O, and a uniform background cancels any charge. Its O are matched to the perfect film's by the least movement, which also names any vacant site, and a distance from the defect is from the nearest of that site and its H. r²SCAN and LAK are meta-GGAs, and HSE06 is a screened hybrid. A hyperfine coupling, as ESR or ENDOR sees it, is between the cell's one unpaired electron and a nucleus, with the atoms at rest, scalar relativity and no spin–orbit coupling. It has an isotropic (Fermi contact) part and a dipolar one, and its principal values include both. The core's polarisation is included for O, and left out for the metals. The nuclear g-factors are 5.586 for ¹H, −0.758 for ¹⁷O, 1.231 for ¹¹⁵In, 1.344 for ⁶⁹Ga and 0.350 for ⁶⁷Zn, from PySCF's table. An atom's spin is that within its own sphere, so the atoms' spins add up to less than one, and H's small sphere holds only about 37% of a neutral H atom's. The spread is the share of the atoms over which the spin lies, by the participation ratio of their spins' sizes. The pattern's standard deviation is that in field of all the ESR lines together, resolved splittings included, from the couplings of all the cell's In, Ga and H, taken as those isotopes, over all directions, at a g of 2 and in a much greater field. It isn't one line's width, and where one nucleus gives most of it, ESR may see separate lines. In, Ga and Zn count as bonded to O within 2.65, 2.35 and 2.5 Å, and to H within 2.45, 2.2 and 2.25, and H to O within 1.3.", "film's_making": "The film is modelled by 8 cubic, periodic and stoichiometric cells of 180 atoms, with no surface and no hydrogen of their own. A learned potential cooled each from a melt, at 10 K/ps from 1,900 to 700 K, at no pressure. r²SCAN relaxed the cells to zero pressure, though a cube keeps a shear stress of about 1 GPa, and aged them: it put a vacancy (neutral, and +2) or a proton at each O, or a hydride beside each metal atom, relaxed, undid that and relaxed again, and kept any form that was over 0.04 eV lower with no O–O or metal–metal bond. A wider search can still find lower ones. A sputtered or ALD film isn't made so, and its structure may differ.", "known_errors": "Such a form is almost never the stable one, and many sites have none. Of about 2,100, 99% lay over the mean of the two neighbouring charges in HSE06, and a neutral H atom by 1.7 to 3.2 eV. In eight small radicals in r²SCAN, each element's largest principal values were on average within 3% of those of PySCF with all electrons. In another, whose spin lies in a p orbital of O, r²SCAN's isotropic part there was 50% too large, and HSE06's 4%. At a Zn with spin in its d shell, the core's term that is left out can exceed the isotropic coupling. In six defects' cells in r²SCAN, four k-points moved the largest isotropic coupling by at most 3%, though in three the gap closed, so a larger cell, which wasn't tried, might not hold the electron so. LAK's and HSE06's values are at r²SCAN's structure, and would differ at their own. No second code has repeated a film.", "lab_check": "Against the largest principal values at ten nuclei, of interstitial Zn in ZnSe, H in CaF₂, muonium in MgO and the radicals ZnH, GaO and InO, HSE06's median miss was 5%, with eight within 30%, which passes our bars of 15% and three quarters. r²SCAN's was 5%, and LAK's 6%. But the only Ga and In among them, in GaO and InO, were 46 and 68% too small in HSE06, 30 and 44% in r²SCAN, and 10 and 12% in LAK. We found no measured coupling of a vacancy, or in a film.", "series": "Hyperfine couplings: oxygen vacancies in amorphous Ga₂O₃", "cell": {"name": "cell 4, site 179", "atoms_with_no_defect": "Ga72 O108", "side_Å": 12.82, "film's_density_g/cm³": 5.26}, "charge": "+1", "metals_about_the_vacant_site_in_the_perfect_film": "Ga3", "atoms_within_4_Å_of_the_defect_or_described_below,_by_their_numbers_in_this_cell,_xyz_in_Å": "the vacant site: 0.00 0.00 0.00; Ga 66: -1.55 -0.35 0.63; Ga 8: 1.99 -0.02 1.57; O 164: 2.48 -0.56 -0.18; Ga 47: 1.75 -0.31 -1.86; O 127: -0.90 -1.93 1.55; O 167: 1.18 1.48 -1.99; O 174: 1.88 1.92 1.19; O 120: -2.55 -1.35 -0.59; O 122: 0.62 0.04 2.98; O 103: 0.81 -1.80 -2.51; O 171: -2.49 0.62 2.06; O 75: 1.95 -1.90 1.96; O 166: -1.81 1.40 -2.57; Ga 22: 1.90 2.85 -1.00; Ga 69: 0.05 -1.72 3.15; O 89: -1.65 3.22 0.34; O 123: -3.36 1.47 -0.26; O 72: 0.62 -3.74 -0.17; Ga 6: -2.34 2.75 -1.39; Ga 43: -1.69 -3.58 1.36; Ga 20: -2.49 0.02 3.80; Ga 49: -4.41 -1.45 -0.58", "electrons": "one more than O²⁻, OH⁻, H⁻ and H₂ need", "spin's_spread": {"r²SCAN": 0.017, "LAK": 0.018, "HSE06": 0.015}, "atom_with_the_most_spin_in_its_sphere": {"r²SCAN": "Ga 66", "LAK": "Ga 66", "HSE06": "Ga 66"}, "nuclei,_which_are_any_H_and_the_atoms_with_the_most_spin_or_contact_density": [{"nucleus": "⁶⁹Ga of atom 66", "neighbours": "O at 1.87, 1.93 and 1.96 Å; nearest metal Ga at 3.16 Å", "from_the_defect_Å": 1.71, "in_the_perfect_film": "O at 1.84, 1.84, 1.89 and 1.90 Å; nearest metal Ga at 3.17 Å", "moved_from_there_Å": 0.21, "spin_in_s,_p_and_d": {"r²SCAN": "0.222 0.126 0.000", "LAK": "0.222 0.121 -0.001", "HSE06": "0.229 0.126 0.004"}, "isotropic_coupling_MHz": {"r²SCAN": 4381, "LAK": 4479, "HSE06": 4494}, "principal_values_MHz": {"r²SCAN": [4305, 4306, 4534], "LAK": [4399, 4399, 4639], "HSE06": [4416, 4417, 4650]}}, {"nucleus": "¹⁷O of atom 171", "neighbours_(and_how_many_O_each_metal_has)": "Ga at 1.84 Å (4 O), Ga at 1.91 Å (5 O), Ga at 1.96 Å (3 O)", "from_the_defect_Å": 3.28, "in_the_perfect_film": "Ga at 1.86 Å (4 O), Ga at 1.90 Å (4 O), Ga at 1.94 Å (5 O)", "moved_from_there_Å": 0.11, "spin_in_s,_p_and_d": {"r²SCAN": "0.009 0.046 0.000", "LAK": "0.008 0.049 0.000", "HSE06": "0.009 0.045 0.000"}, "isotropic_coupling_MHz": {"r²SCAN": -78.8, "LAK": -78.8, "HSE06": -79.9}, "principal_values_MHz": {"r²SCAN": [-69.2, -69.5, -97.8], "LAK": [-69.4, -69.7, -97.2], "HSE06": [-70.2, -70.4, -98.9]}}, {"nucleus": "¹⁷O of atom 120", "neighbours_(and_how_many_O_each_metal_has)": "Ga at 1.86 Å (4 O), Ga at 1.87 Å (3 O), Ga at 1.95 Å (5 O)", "from_the_defect_Å": 2.95, "in_the_perfect_film": "Ga at 1.84 Å (4 O), Ga at 1.88 Å (4 O), Ga at 1.98 Å (5 O)", "moved_from_there_Å": 0.22, "spin_in_s,_p_and_d": {"r²SCAN": "0.008 0.042 0.000", "LAK": "0.008 0.045 0.000", "HSE06": "0.009 0.040 0.000"}, "isotropic_coupling_MHz": {"r²SCAN": -75.0, "LAK": -75.6, "HSE06": -75.8}, "principal_values_MHz": {"r²SCAN": [-66.0, -66.4, -92.5], "LAK": [-66.6, -67.0, -93.1], "HSE06": [-67.1, -67.3, -92.9]}}, {"nucleus": "⁶⁹Ga of atom 43", "neighbours": "O at 1.82, 1.84, 1.88 and 1.88 Å; nearest metal Ga at 3.11 Å", "from_the_defect_Å": 4.18, "in_the_perfect_film": "O at 1.82, 1.83, 1.87 and 1.88 Å; nearest metal Ga at 3.06 Å", "moved_from_there_Å": 0.09, "spin_in_s,_p_and_d": {"r²SCAN": "0.004 0.003 0.001", "LAK": "0.004 0.003 0.001", "HSE06": "0.004 0.003 0.001"}, "isotropic_coupling_MHz": {"r²SCAN": 83.0, "LAK": 75.5, "HSE06": 73.4}, "principal_values_MHz": {"r²SCAN": [80.2, 80.6, 88.3], "LAK": [72.6, 72.9, 81.1], "HSE06": [70.6, 71.0, 78.6]}}, {"nucleus": "⁶⁹Ga of atom 20", "neighbours": "O at 1.82, 1.84, 1.84 and 1.87 Å; nearest metal Ga at 3.06 Å", "from_the_defect_Å": 4.54, "in_the_perfect_film": "O at 1.82, 1.84, 1.86 and 1.86 Å; nearest metal Ga at 3.08 Å", "moved_from_there_Å": 0.1, "spin_in_s,_p_and_d": {"r²SCAN": "0.003 0.002 0.001", "LAK": "0.002 0.002 0.001", "HSE06": "0.003 0.002 0.001"}, "isotropic_coupling_MHz": {"r²SCAN": 53.5, "LAK": 46.2, "HSE06": 49.2}, "principal_values_MHz": {"r²SCAN": [51.3, 51.8, 57.3], "LAK": [44.0, 44.4, 50.3], "HSE06": [47.0, 47.5, 53.0]}}, {"nucleus": "⁶⁹Ga of atom 49", "neighbours": "O at 1.81, 1.86, 1.86 and 1.86 Å; nearest metal Ga at 2.78 Å", "from_the_defect_Å": 4.67, "in_the_perfect_film": "O at 1.81, 1.84, 1.86 and 1.88 Å; nearest metal Ga at 2.81 Å", "moved_from_there_Å": 0.25, "spin_in_s,_p_and_d": {"r²SCAN": "0.003 0.002 0.001", "LAK": "0.002 0.002 0.001", "HSE06": "0.002 0.002 0.001"}, "isotropic_coupling_MHz": {"r²SCAN": 50.0, "LAK": 46.9, "HSE06": 42.8}, "principal_values_MHz": {"r²SCAN": [47.8, 47.9, 54.3], "LAK": [44.5, 44.6, 51.6], "HSE06": [40.6, 40.7, 47.0]}}], "ESR_pattern's_standard_deviation_mT": {"whole": {"r²SCAN": 175.1, "LAK": 179.0, "HSE06": 179.6}, "without_the_nucleus_that_adds_most": {"r²SCAN": 4.9, "LAK": 4.4, "HSE06": 4.3}}, "run_times": ["r²SCAN single point with spin, and hyperfine couplings, in VASP (179 atoms): 1,582 s on 16 vCPUs (AMD EPYC).", "LAK single point with spin, and hyperfine couplings, in VASP (179 atoms): 3,060 s on 16 vCPUs (Intel Xeon).", "HSE06 single point with spin, and hyperfine couplings, in VASP (179 atoms): 3,779 s on 32 vCPUs (AMD EPYC)."]}